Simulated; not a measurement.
{"formula": "Ti2Ni2AlBi", "space_group": "I-42d", "property": "point defect", "of": {"defect": "Te on Bi's site"}, "method": {"name": "HSE06 supercell at one k-point, with the atoms held where r²SCAN left them after a search in PBEsol, and corrected for its size", "program": "VASP 6.6.1, with our DFT code for the band gap and the permittivities, and pydefect 0.10.1 for the correction"}, "notes": ["Charges from +1 to −1 were calculated, in a supercell of 60 atoms whose images lie 11.0 Å apart. There, at one mean-value k-point, away from Γ, VASP relaxed ten defect structures with PBEsol, and then, with r²SCAN, the best at each charge that the defect held. A relaxation stops, often at its first step in the second functional, once it is predicted to gain under 4 meV more in the first or 8 meV in the second, and that gain is counted. One that runs out of steps may have up to 50 meV left. The size correction (after Kumagai and Oba) uses a static permittivity of 30.", "Only the nearest neighbours are listed, so longer bonds may be left out.", "A shallow level's depth isn't the hybrid's own, since the model takes its mass and permittivity from the study in r²SCAN.", "The remaining notes are on the crystal's structure and ground state.", "Without spin–orbit coupling, the gap in r²SCAN of a compound of Pb, Bi or Po can be far wider than the real one, as it is in PbTe and Bi₂Te₃."], "caution": "Some of these results are doubtful; see the notes after them.", "structure": {"cell": {"a": 5.872, "c": 11.739}, "sites": [["Ti", "8c", 0, 0, 0.2409], ["Ni", "8d", 0.2318, 0.25, 0.125], ["Al", "4a", 0, 0, 0], ["Bi", "4b", 0, 0, 0.5]], "relaxed_in": "r²SCAN", "starting_structure": "a calculated one from the Open Quantum Materials Database"}, "values": {"host_band_gap_eV": 0.66, "stable_charges": [1, 0], "transition_levels": [{"charges": "+1/0", "above_valence_band_eV": 0.65, "below_conduction_band_eV": 0.01, "kind": "shallow donor"}]}, "ground_state": {"method": "r²SCAN", "program": "our DFT code", "energy_above_hull_meV_per_atom": 49, "magnetic_order": "none"}, "notes_on_the_results": {"notes": ["VASP then ran HSE06 on two of the defect's structures and on the perfect cell, with the atoms held. Those are the states that were stable in r²SCAN or might become so, and the hybrid hasn't tested any other charge. The valence-band top is the perfect cell's highest level, moved by r²SCAN's step from its k-point to the true top, and the gap of 0.7 eV is HSE06's by our DFT code. These values leave out spin–orbit coupling, which hardly changes the ground state's gap.", "As the Fermi level rises through the gap, the defect's charge goes from +1 to 0. (+1/0) is shallow: no deeper state of its electron was found, and a hydrogen-like model with a calculated band mass of 0.79 free-electron masses binds it by roughly 0.012 eV. No negative state was found to be stable in the gap.", "Counting from the valence-band top, the study from r²SCAN's energies, in the same gap, has (+1/0) shallow, about 0.012 eV from the conduction-band bottom by a hydrogen-like model.", "At a charge of +1, it has 4 Ni at 2.54 Å and 6 Ti at 2.94 to 3.04 Å, where Bi had 4 Ni at 2.61 Å and 6 Ti at 2.94 to 3.04 Å.", "In HSE06 some of the charge is in a band at a charge of 0, so that state is left out.", "This method can miss carriers that trap themselves on low-spin Co in its oxides, so it may miss one on Ni here, and a shallow level may in truth be deep. At a charge of −1 the extra electrons spread widely from each of the search's usual starting structures that settled in PBEsol, whose conduction band lies too low. So four distorted starting structures were relaxed again at a k-point where that band lies 0.22 eV higher. None gave a settled structure with those electrons localised in the gap. A DX centre isn't ruled out.", "These further numbers aren't settled. A state at a charge of 0 isn't counted, since some of the charge is in a band. If it is counted, then by HSE06's own states, at +1 and 0, (+1/0) lies 0.01 eV inside the conduction band. The energy of so spread an electron depends on the cell. At its one k-point, the perfect crystal's lowest empty level lies 0.24 eV above the conduction-band bottom, and the electron gains up to 0.13 eV by exchange with itself."], "on_the_method": {"known_error": "Twenty donors' levels were 0.13 eV from measured ones on average, but the eight deeper than 0.1 eV were 0.3 off and the worst 1.2."}}, "run_times": {"this_property": ["Our DFT code, r²SCAN single point (12 atoms, 75 k-points): 6 s on 4 vCPUs (AMD EPYC).", "Our DFT code, HSE06 single point with band energies (12 atoms, 75 k-points, bands at 3 k-points): 64 s on 16 vCPUs (AMD EPYC).", "Our DFT code, r²SCAN single point with band energies (12 atoms, 5×5×5 k-mesh, bands at 4 k-points): 17 s on 4 vCPUs (Intel Xeon).", "Our DFT code, r²SCAN DFPT Γ-point phonons, permittivity and Born charges with their ground state (12 atoms, 200 k-points, further k-points of its own for the field's response): 92 s on 16 vCPUs (AMD EPYC).", "pydefect, finite-size charge corrections, 10 runs: 2 to 3 s each on 4 vCPUs (AMD EPYC), summing to 21 s.", "Its runs, timed or not, include those on the perfect crystal, and the semilocal search for the defect's structures."]}}